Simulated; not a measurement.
{"formula": "K3Sn5Cl3F10", "space_group": "Cmcm", "property": "spin–orbit splittings at the band edges", "method": {"name": "r²SCAN with spin–orbit coupling", "program": "dft", "known_error": "In our tests on 11 semiconductors with no atom heavier than tellurium, r²SCAN's split-off energies were typically 5% under the measured ones (in Carrier and Wei, arXiv:cond-mat/0403409), while its gaps are usually too narrow, and its spin splittings have had only one test against measurement (Sakano et al., arXiv:1205.3005)."}, "notes": ["The bands, and so the gap, were made self-consistent with spin–orbit coupling, with no atom moved.", "The crystal has an inversion, which with time reversal keeps every level twofold, so no band's spins are split.", "Coordinates of k are in the reciprocal axes of the conventional cell.", "The remaining notes are on the crystal's structure and ground state.", "The gap of a halide in r²SCAN+rVV10 is typically 25 to 35% too narrow, by our tests."], "structure": {"cell": {"a": 4.264, "b": 18.889, "c": 20.405}, "sites": [["K", "4a", 0, 0, 0], ["K", "8f", 0, 0.4419, 0.1634], ["Sn", "4c", 0, 0.7962, 0.25], ["Sn", "8f", 0, 0.1315, 0.1495], ["Sn", "8f", 0, 0.3271, 0.4997], ["Cl", "4c", 0, 0.5785, 0.25], ["Cl", "8f", 0, 0.1793, 0.6137], ["F", "4c", 0, 0.3292, 0.25], ["F", "4c", 0, 0.9056, 0.25], ["F", "8f", 0, 0.0268, 0.129], ["F", "8f", 0, 0.1408, 0.0373], ["F", "8f", 0, 0.3754, 0.6007], ["F", "8f", 0, 0.428, 0.0333]], "relaxed_in": "r²SCAN+rVV10", "starting_structure": "a measured one from the Crystallography Open Database"}, "values": {"r²SCAN_gap_without_the_coupling_eV": 3.44, "r²SCAN_gap_with_the_coupling_eV": 3.42, "valence_top_at": "Γ", "conduction_bottom_at": "zone-boundary point k = (0, 1, 0)", "valence_spin_splitting_meV": 0, "valence_spin_splitting_coefficient_α_eV_Å": 0, "conduction_spin_splitting_meV": 0, "conduction_spin_splitting_coefficient_α_eV_Å": 0}, "ground_state": {"method": "r²SCAN+rVV10", "program": "dft", "energy_above_hull_meV_per_atom": 0, "magnetic_order": "none"}, "notes_on_the_results": {"notes": ["Without the coupling, neither edge is a threefold level that lies clear of the other bands, so no split-off energy is given."]}, "run_times": {"this_property": ["r²SCAN single point (42 atoms, 12 k-points): 24 s on 4 vCPUs (AMD EPYC).", "r²SCAN single point (42 atoms, 54 k-points): 21 s on 16 vCPUs (AMD EPYC).", "r²SCAN single point with band energies, 2 runs (42 atoms, 12 k-points): 13 s (bands at 8 k-points) and 25 s (bands at 30 k-points) on 16 vCPUs (AMD EPYC).", "r²SCAN+SOC single point with band energies (42 atoms, 12 k-points, with a search for the band edges over many further k-points): 63 s on 16 vCPUs (AMD EPYC).", "Together these used 34 vCPU-minutes."]}}